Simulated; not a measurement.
{"formula": "SrLaMnSnO6", "space_group": "P1", "property": "surface energy and band edges", "of": {"face": "(1 1 -2)", "terminations": ["4 O, with O at 0.77 Å beneath it as cut", "4 O, with O at 0.89 Å beneath it as cut"]}, "method": {"name": "r²SCAN+U (U = 1.7 eV on Mn) on a slab", "program": "dft"}, "notes": ["The slab's two sides differ, so its energy and stress are their means, and any pair of numbers is in the order of the terminations.", "In the slab's middle, the orbitals that have a U started from the crystal's own filling. Near its faces they went on from a thinner slab's, which had started from that too. The free atoms were slightly shaken. The outer ions' other fillings weren't searched, and one may lie lower.", "The slab is bare and stoichiometric. A learned potential (PET-OMat) chose its cut and starting positions, from which r²SCAN+U relaxed it, with its middle held.", "The values leave out spin–orbit coupling.", "The remaining notes are on the crystal's structure and ground state.", "In our tests on oxides, the gap in r²SCAN with a U missed measured ones by 0.5 eV on average, and was about as often too wide as too narrow.", "r²SCAN+U can choose the wrong magnetic order, or give one to a crystal that really has none.", "With a U, an order of the d orbitals can distort a crystal far more than it really does."], "caution": "Some of these results are doubtful; see the notes after them.", "values": {"mean_surface_energy_J_per_m2": null, "ionisation_energy_eV": null, "electron_affinity_eV": null}, "structure": {"cell": {"a": 5.713, "b": 5.761, "c": 7.825, "alpha": 89.38, "beta": 89.6, "gamma": 86.27}, "sites": [["Sr", "1a", 0, 0, 0], ["Sr", "1a", 0.4937, 0.5571, 0.5018], ["La", "1a", 0.007, 0.0736, 0.5006], ["La", "1a", 0.5118, 0.4932, 0.0029], ["Mn", "1a", 0.0031, 0.5335, 0.2507], ["Mn", "1a", 0.5003, 0.0294, 0.752], ["Sn", "1a", 0.5024, 0.0269, 0.2519], ["Sn", "1a", 0.9996, 0.536, 0.7509], ["O", "1a", 0.0853, 0.547, 0.0091], ["O", "1a", 0.1976, 0.8096, 0.7095], ["O", "1a", 0.2226, 0.8342, 0.2926], ["O", "1a", 0.2753, 0.3218, 0.289], ["O", "1a", 0.284, 0.2998, 0.7089], ["O", "1a", 0.4324, 0.0579, 0.9928], ["O", "1a", 0.5854, 0.0141, 0.5105], ["O", "1a", 0.7011, 0.7521, 0.7968], ["O", "1a", 0.7178, 0.7298, 0.2085], ["O", "1a", 0.7686, 0.2383, 0.2153], ["O", "1a", 0.7869, 0.2708, 0.7899], ["O", "1a", 0.9311, 0.5114, 0.4916]], "relaxed_in": "r²SCAN+U (U = 1.7 eV on Mn)", "starting_structure": "a calculated one from the Alexandria database", "slab": {"atoms": 120, "thickness_A": 17.0, "surface_cell": {"a": 7.85, "b": 11.53, "gamma": 89.5}}}, "ground_state": {"method": "r²SCAN+U", "program": "dft", "energy_above_hull_meV_per_atom": 33, "magnetic_order": "ferromagnetic"}, "notes_on_the_results": {"notes": ["The slab, or the cell that it's set against, may not have kept the crystal's state of spins and orbitals. So its figures are unreliable, and none is given as a value.", "The cut breaks 6.6 La–O (2.48 to 2.81 Å), 6.6 Sr–O (2.53 to 2.82 Å), 4.4 Mn–O (1.93 to 1.95 Å) and 4.4 Sn–O (2.02 to 2.03 Å) bonds per nm², besides 6.6 Sr–O (3.20 to 3.32 Å) contacts, for the two new faces together.", "The remaining notes are on the crystal's structure and ground state.", "The crystal's relaxation began in space group Pc with 20 atoms in the primitive cell, and didn't keep that symmetry.", "The gap depends on the magnetic order: on the k-points of the final runs in r²SCAN+U, an order with opposed spins at +3.6 meV per Mn has a gap about 0.6 eV wider than the given order's."], "on_the_method": {"known_error": "None applies, since it gives no value."}}, "run_times": {"this_property": ["The learned potential PET-OMat, first guess at the structure, which DFT may not use (40 atoms): 12 s on 4 vCPUs (AMD EPYC).", "The learned potential PET-OMat, screening and relaxations of candidate slabs, 8 runs: from 9 s (at most 96 atoms) to 7.8 min (at most 200 atoms, 7 faces) on 16 vCPUs (AMD EPYC), summing to 24 min.", "r²SCAN+U single point, 19 runs (spin-polarised): from 63 s (40 atoms, 72 k-points) to 25 min (200 atoms, 9 k-points, cell with vacuum) on 16 vCPUs (AMD EPYC), summing to 2.1 h.", "r²SCAN+U single point, 5 runs (spin-polarised, cell with vacuum): from 12 min (120 atoms, 35 k-points) to 36 min (200 atoms, 25 k-points) on 32 vCPUs (AMD EPYC), summing to 95 min.", "r²SCAN+U relaxation in a fixed cell, 3 runs (spin-polarised): from 3.1 min (80 atoms, 6 k-points, cell with vacuum, 7 steps) to 7.2 min (120 atoms, 6 k-points, cell with vacuum, 7 steps) on 16 vCPUs (AMD EPYC), summing to 14 min.", "r²SCAN+U single point with band energies, 3 runs (spin-polarised): from 15 s (20 atoms, 36 k-points, bands at 1 k-point) to 9.2 min (120 atoms, 12 k-points, bands at 17 k-points, cell with vacuum) on 16 vCPUs (AMD EPYC), summing to 9.9 min.", "HSE06 single point with band energies (20 atoms, 36 k-points, bands at 1 k-point, spin-polarised): 58 s on 16 vCPUs (AMD EPYC).", "Together these used 97 vCPU-hours.", "These runs were for 8 cuts of its faces together."]}}